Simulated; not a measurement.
{"formula": "PrRhSn", "space_group": "P-62m", "property": "Mössbauer parameters", "of": {"nucleus": "119Sn"}, "method": {"name": "r²SCAN", "program": "our DFT code", "known_error": "In our tests its isomer shifts missed 27 measured ones by 0.12 mm/s on average, and its splittings were typically a quarter off, and too large for tin(II)."}, "notes": ["The parameters are for atoms at rest. Velocities are for the γ ray of 23.87 keV. The splitting has the sign of eQVzz, for the excited level's tabulated quadrupole moment Q of −132 mb (Stone, IAEA, INDC(NDS)-0833, 2021).", "The isomer shift is against CaSnO₃ or SnO₂, from the density at the nucleus by a straight line that is fitted to the measured shifts of 27 sites. How well it ranks similar crystals hasn't been tested. Any hyperfine field from the 4f moments of Pr is left out.", "Spin–orbit coupling is left out, which can move the gradients at and beside Sn. In our tests it moved some heavy elements' by next to nothing, and Bi's in Bi₂Se₃ by over half.", "The remaining notes are on the crystal's structure and ground state.", "Pr is calculated as trivalent, with its 4f electrons held in the core, so their moment and levels are left out. Its PAW file is pslibrary's, regenerated with an added f projector that was set by agreement with VASP.", "The ground state's values with spin–orbit coupling are our DFT code's without it, plus the changes that VASP finds in r²SCAN, since our DFT code can't add it with our PAW files that hold 4f electrons in the core."], "caution": "The crystal's structure or ground state is in some doubt; see the notes after the results.", "values": {"sites": {"Sn": {"isomer_shift_mm_per_s": 1.76, "quadrupole_splitting_mm_per_s": 0.77, "Vzz_1e21_V_per_m2": -8.45, "asymmetry": 0.79, "Vzz_axis": "along c"}}}, "structure": {"cell": {"a": 7.477, "c": 4.196}, "sites": [["Pr", "3f", 0.4146, 0, 0], ["Rh", "1a", 0, 0, 0], ["Rh", "2d", "1/3", "2/3", 0.5], ["Sn", "3g", 0.7527, 0, 0.5]], "relaxed_in": "r²SCAN", "starting_structure": "a calculated one from the Materials Project"}, "ground_state": {"method": "r²SCAN", "program": "our DFT code", "energy_above_hull_meV_per_atom": 0, "magnetic_order_without_4f_moments": "none"}, "notes_on_the_results": {"notes": ["By Löwdin's projections, Sn's valence shell holds 1.35 s and 2.83 p electrons, of which the p orbital along the axis of Vzz holds 1.01 electrons, and the two across it 0.91 each on average. These counts move charge from anions to cations, so they compare only between sites with like neighbours, and to about 0.03 electron. In our tests an imbalance of under 0.2 electron followed the gradient poorly. In a few test crystals an s electron was worth about +3.6 mm/s of shift, and a p electron −0.4.", "The remaining notes are on the crystal's structure and ground state.", "Learned potentials relaxed some other structures of this formula and put them higher, and DFT didn't calculate them, so one may still be lower."]}, "run_times": {"this_property": ["Our DFT code, r²SCAN single point with electric field gradients (9 atoms, 2,420 k-points): 22 s on 16 vCPUs (AMD EPYC).", "Our DFT code, r²SCAN single point with electric field gradients (9 atoms, 1,215 k-points): 39 s on 4 vCPUs (AMD EPYC).", "Our DFT code, r²SCAN single point (9 atoms, 588 k-points): 46 s on 4 vCPUs (AMD EPYC).", "Together these used 12 vCPU-minutes."]}}